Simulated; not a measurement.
{"formula": "CaLaMgTaO6", "space_group": "Pc", "property": "electronic permittivity and Born charges", "method": {"name": "HSE06 perturbation theory, with the ions held, on the structure from r²SCAN", "program": "dft", "known_error": "In our tests of HSE06 on 19 crystals without moments, the electronic permittivity was typically 2% from the measured one, and at worst 35% too low."}, "notes": ["The indices and the reflectance, at normal incidence, hold well below the gap and above the vibrations, and the polarisability is by Clausius and Mossotti's relation. A single permittivity is a mean over directions, and the single index and the reflectance follow from the mean electronic permittivity. The principal indices are listed lowest first, and the birefringence is their spread.", "Tensors have x along a and y in the plane of a and b, and a Born tensor is that of the atom at its site's listed position, with a row for each direction of the field. An element's sites are numbered in the structure's order.", "The structure's stability wasn't tested in HSE06.", "The values leave out spin–orbit coupling.", "The remaining notes are on the crystal's structure and ground state.", "In a wide-gap oxide of Ti, V, Nb, Ta, Mo or W, the gap in r²SCAN is typically 0 to 15% below the measured edge of absorption, by our tests."], "structure": {"cell": {"a": 5.54, "b": 5.644, "c": 9.63, "beta": 125.04}, "sites": [["Ca", "2a", 0, 0.2026, 0], ["La", "2a", 0.4777, 0.2885, 0.4974], ["Mg", "2a", 0.2373, 0.2501, 0.7493], ["Ta", "2a", 0.7358, 0.2481, 0.2473], ["O", "2a", 0.0648, 0.0441, 0.2923], ["O", "2a", 0.4036, 0.4478, 0.2035], ["O", "2a", 0.4879, 0.0357, 0.7024], ["O", "2a", 0.5854, 0.2736, 0.0053], ["O", "2a", 0.8976, 0.2211, 0.4927], ["O", "2a", 0.9841, 0.465, 0.7983]], "relaxed_in": "r²SCAN", "starting_structure": "a calculated one from the Materials Project"}, "values": {"electronic_permittivity": 3.94, "refractive_index": 1.99, "principal_refractive_indices": [1.975, 1.982, 1.999], "birefringence": 0.025, "reflectance_below_the_gap": 0.109, "electronic_polarisability_Å3_per_formula_unit": 14.6, "electronic_permittivity_tensor": [[3.98, 0, 0.03], [0, 3.93, 0], [0.03, 0, 3.91]], "born_charges_e": [{"site": "Ca", "mean": 2.45, "tensor": [[2.5, 0.12, 0.11], [0.05, 2.45, 0.06], [-0.07, 0.15, 2.39]]}, {"site": "La", "mean": 4.16, "tensor": [[4.34, 0.25, 0.22], [0.26, 4.1, -0.01], [-0.16, 0.25, 4.04]]}, {"site": "Mg", "mean": 2.46, "tensor": [[2.43, 0.14, -0.18], [-0.08, 2.48, 0.04], [0.14, 0.07, 2.45]]}, {"site": "Ta", "mean": 5.88, "tensor": [[5.95, 0.01, -0.11], [0.34, 5.8, -0.2], [0.35, 0.01, 5.89]]}, {"site": "O1", "mean": -2.51, "tensor": [[-3.05, 0.52, -0.48], [0.53, -2.38, 0.02], [-0.56, -0.08, -2.09]]}, {"site": "O2", "mean": -2.44, "tensor": [[-2.93, 0.57, 0], [0.56, -2.35, 0.39], [-0.05, 0.29, -2.05]]}, {"site": "O3", "mean": -2.55, "tensor": [[-2.29, 0.55, -0.07], [0.61, -3.25, 0.69], [-0.13, 0.66, -2.11]]}, {"site": "O4", "mean": -2.46, "tensor": [[-1.91, 0.12, 0.41], [0.13, -2.21, 0.23], [0.44, 0.26, -3.24]]}, {"site": "O5", "mean": -2.53, "tensor": [[-2.67, 0.15, 0.57], [0.15, -1.72, 0.15], [0.54, 0.16, -3.22]]}, {"site": "O6", "mean": -2.46, "tensor": [[-2.38, 0.59, -0.46], [0.58, -2.93, 0.18], [-0.5, 0.14, -2.06]]}]}, "ground_state": {"method": "r²SCAN", "program": "dft", "energy_above_hull_meV_per_atom": 0, "magnetic_order": "none"}, "run_times": {"this_property": ["HSE06 single point (20 atoms, 12 k-points): 19 s on 16 vCPUs (AMD EPYC).", "HSE06 DFPT permittivity and Born charges with their ground state (20 atoms, 12 k-points, further k-points of its own for the field's response): 62 s on 16 vCPUs (AMD EPYC).", "Together these used 22 vCPU-minutes."]}}